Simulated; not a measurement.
{"formula": "MgS2O7", "space_group": "P-1", "property": "vacancy", "of": {"defect": "O vacancy", "site": ["O", "2i", 0.1597, 0.3208, 0.6034], "charge": 0}, "method": {"name": "r²SCAN supercell, relaxed in a fixed cell", "program": "dft", "known_error": "In 25 pure metals the vacancy's energy was 0.3 eV from the measured one on average and up to 1.1 eV off, and O's in twelve oxides 0.8 eV and up to 1.9; no alloy or metallic compound was checked, and of magnetic compounds only two oxides, whose O vacancies were 0.3 and 0.9 eV too high."}, "notes": ["It is in a supercell of 80 atoms that repeats every 10.4 Å.", "In the compound the chemical potential of O is at most its element's, and wherever it is lower, the vacancy costs less by as much.", "Only the neutral defect was calculated, though in a crystal with a gap a charged one may cost less.", "An element's sites are numbered in the order in which the structure lists them.", "The remaining notes are on the crystal's structure and ground state.", "The gap in r²SCAN is typically 20 to 30% too narrow, by our tests."], "structure": {"cell": {"a": 4.912, "b": 6.978, "c": 8.241, "alpha": 92.39, "beta": 94.72, "gamma": 105.92}, "sites": [["Mg", "1a", 0, 0, 0], ["Mg", "1h", 0.5, 0.5, 0.5], ["S", "2i", 0.0032, 0.6427, 0.2661], ["S", "2i", 0.3689, 0.7506, 0.811], ["O", "2i", 0.0885, 0.8072, 0.1643], ["O", "2i", 0.1597, 0.3208, 0.6034], ["O", "2i", 0.159, 0.8596, 0.8199], ["O", "2i", 0.2175, 0.5245, 0.8624], ["O", "2i", 0.2308, 0.5571, 0.3155], ["O", "2i", 0.3969, 0.1894, 0.0633], ["O", "2i", 0.4464, 0.7294, 0.6469]], "relaxed_in": "r²SCAN", "starting_structure": "a calculated one from the Materials Project"}, "values": {"formation_energy_with_its_atom_put_in_its_element_eV": 2.61, "the_same_with_no_atom_moved_eV": 3.06, "element_as": "O₂ molecules", "change_of_net_moment_muB": 0.0}, "ground_state": {"method": "r²SCAN", "program": "dft", "energy_above_hull_meV_per_atom": 0, "magnetic_order": "none"}, "notes_on_the_results": {"notes": ["Of the sites that DFT relaxed, the cheapest is O2.", "Relaxing moves the nearest atom, S, by 0.08 Å inwards.", "The crystal's gap in r²SCAN is 6.62 eV, and the vacancy leaves 2.0 electrons in it, about 0.6 eV above the valence band, and 2.0 empty states in it, about 5.9 eV above the valence band. Further filled levels lie up to about 0.1 eV above the valence band.", "A learned potential (PET-OMat) gave DFT its first guesses, and found no other low minimum by pushing the atoms around this vacancy. Also relaxed: O5, 0.04 eV higher (its largest move is O's 0.21 Å and its highest filled level lies about 0.6 eV above the valence band); O3, 0.04 eV higher (its largest move is Mg's 0.19 Å and its highest filled level lies about 0.6 eV above the valence band); O7, 0.06 eV higher (its largest move is Mg's 0.18 Å and its highest filled level lies about 0.5 eV above the valence band); O6, 0.10 eV higher; O4, 0.11 eV higher; O1, 0.12 eV higher."]}, "run_times": {"this_property": ["The learned potential PET-OMat, relaxations of a supercell with a vacancy (79 atoms, 7 defect positions): 2.9 min on 16 vCPUs (AMD EPYC).", "r²SCAN relaxation in a fixed cell, 9 runs (8 k-points): from 29 s (79 atoms, 6 steps) to 52 s (79 atoms, 10 steps) on 16 vCPUs (AMD EPYC), summing to 6.2 min.", "r²SCAN single point, 31 runs: from 9 s (20 atoms, 72 k-points) to 46 s (79 atoms, 8 k-points, spin-polarised) on 16 vCPUs (AMD EPYC), summing to 17 min.", "r²SCAN single point (20 atoms, 32 k-points): 11 s on 4 vCPUs (AMD EPYC).", "Together these used 6.9 vCPU-hours.", "Its runs, timed or not, include those on the perfect crystal, but not any shared ones behind its element's energy."]}}